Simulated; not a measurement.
{"formula": "NiPd3Si4", "space_group": "P2_1/m", "property": "plasma frequency and Fermi velocity", "method": {"name": "r²SCAN", "program": "The DFT code and BoltzTraP2 26.3.1", "known_error": "In our tests on 28 metals, its plasma frequencies missed the measured ones by 13% in the median and were mostly too high, most of all in the magnets Fe and FeSn, at 1.7 and 2.6 times the measured."}, "notes": ["BoltzTraP2 interpolated the bands from 1850 irreducible k-points. The sums over the Fermi surface are at 300 K, without spin–orbit coupling. The plasma frequency is Drude's, unscreened. All electrons are taken to have one mean free path λ, which isn't calculated. Correlations that make electrons heavier are left out."], "values": {"plasma_frequency_eV": 5.0, "rms_fermi_velocity_1e5_m_per_s": 7.18, "resistivity_times_mean_free_path_1e-16_ohm_m2": 14.6, "lowest_plasma_frequency_eV": 4.31, "highest_plasma_frequency_eV": 5.53, "resistivity_times_mean_free_path_along_best_axis_1e-16_ohm_m2": 11.6, "resistivity_times_mean_free_path_along_worst_axis_1e-16_ohm_m2": 19.3}, "structure": {"cell": {"a": 5.471, "b": 3.431, "c": 12.009, "beta": 90.19}, "sites": [["Ni", "2e", 0.0029, 0.25, 0.1501], ["Pd", "2e", 0.0065, 0.25, 0.6601], ["Pd", "2e", 0.501, 0.25, 0.0936], ["Pd", "2e", 0.5048, 0.25, 0.5995], ["Si", "2e", 0.1565, 0.25, 0.9619], ["Si", "2e", 0.1767, 0.25, 0.463], ["Si", "2e", 0.6821, 0.25, 0.2787], ["Si", "2e", 0.6971, 0.25, 0.7975]], "relaxed_in": "r²SCAN", "starting_structure": "an ordered model of a disordered alloy, made by putting other elements into a structure from the Materials Project or the Crystallography Open Database and relaxing it with the learned potential PET-OMat"}, "ground_state": {"method": "r²SCAN", "program": "dft", "energy_above_hull_meV_per_atom": 37, "magnetic_order": "none"}, "notes_on_the_results": {"notes": ["The plasma frequency is 5.53 eV at 2° from a, 5.07 along b and 4.31 at 2° from the normal to the ab plane, with a root mean square of 5.00.", "The resistivity times λ is 11.6 × 10⁻¹⁶ Ω m² along a, 14.7 along b and 19.3 normal to the ab plane, with a harmonic mean of 14.6."]}, "run_times": {"this_property": ["r²SCAN single point with band energies, 9 runs (16 atoms, 192 k-points): from 12 s (bands at 95 k-points) to 50 s (bands at 666 k-points) on 16 vCPUs, summing to 4.1 min.", "BoltzTraP2, band interpolation and Boltzmann transport, 4 runs (16 atoms, 8 bands): from 6 s (95 irreducible k-points) to 28 s (1,850 irreducible k-points) on 4 vCPUs (AMD EPYC), summing to 54 s.", "Together these used 69 vCPU-minutes."]}}